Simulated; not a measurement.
{"formula": "MgIr4Zn8", "space_group": "I4/mmm", "property": "electric field gradients and quadrupole couplings", "method": {"name": "r²SCAN", "program": "dft", "known_error": "These runs use's own PAW data, which differ from the ground state's."}, "notes": ["The gradients are for atoms at rest. Vzz is the tensor's principal value of largest size. A coupling is the size of eQVzz/h, for the isotope's tabulated quadrupole moment Q (Stone, IAEA, INDC(NDS)-0833, 2021). A site's number counts its element's sites in the structure's order.", "Spin–orbit coupling is left out, which can move the gradients at and beside Ir. In our tests it moved some heavy elements' by next to nothing, and Bi's in Bi₂Se₃ by over half."], "caution": "Some of these results are doubtful; see the notes after them.", "structure": {"cell": {"a": 8.466, "c": 5.605}, "sites": [["Mg", "2a", 0, 0, 0], ["Ir", "8f", 0.25, 0.25, 0.25], ["Zn", "8i", 0.3126, 0, 0], ["Zn", "8j", 0.2653, 0.5, 0]], "relaxed_in": "r²SCAN", "starting_structure": "a guess, made by putting other elements into a known structure and scaling its cell"}, "values": {"sites": {"Mg": {"Vzz_1e21_V_per_m2": 1.36, "asymmetry": 0.0, "isotope": "25Mg", "quadrupole_coupling_size_MHz": 6.54, "highest_NQR_line_MHz": 1.96}, "Ir": {"Vzz_1e21_V_per_m2": -30.8, "asymmetry": 0.22, "Vzz_axis": "towards a neighbouring Ir", "isotope": "191Ir", "quadrupole_coupling_size_MHz": 608, "highest_NQR_line_MHz": 307}, "Zn1": {"Vzz_1e21_V_per_m2": 11.6, "asymmetry": 0.78, "isotope": "67Zn", "quadrupole_coupling_size_MHz": 34.2, "highest_NQR_line_MHz": 9.37}, "Zn2": {"Vzz_1e21_V_per_m2": 11.4, "asymmetry": 0.86, "isotope": "67Zn", "quadrupole_coupling_size_MHz": 33.5, "highest_NQR_line_MHz": 9.08}}}, "ground_state": {"method": "r²SCAN", "program": "dft", "energy_above_hull_meV_per_atom": 50, "magnetic_order": "none"}, "notes_on_the_results": {"notes": ["By Löwdin's projections in the DFT code, Ir's d orbitals hold 8.59 electrons, and dxy + dx²−y² − (dxz + dyz)/2 − dz² is +0.13, with z along the axis of Vzz. These counts move charge from anions to cations, so they compare only between sites with like neighbours, and to about 0.03 electron. A positive imbalance makes Vzz more positive, but uneven p orbitals, which aren't counted, often outweigh it.", "The gradient at Ir is less sure than the known error says.", "At Mg, Zn1 and Zn2, a coarser mesh of k-points may change the gradient by up to a quarter, or by 0.04 × 10²¹ V/m² where it is small.", "Where the asymmetry is near 1, Vzz's sign and axis say little."]}, "run_times": {"this_property": ["r²SCAN single point with electric field gradients (13 atoms, 1,215 k-points): 40 s on 4 vCPUs (Intel Xeon).", "r²SCAN single point with electric field gradients on a coarser k-mesh as a check (13 atoms, 500 k-points): 31 s on 4 vCPUs (Intel Xeon).", "r²SCAN single point (13 atoms, 500 k-points): 42 s on 4 vCPUs (AMD EPYC).", "Together these used 7.5 vCPU-minutes."]}}